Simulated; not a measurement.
{"formula": "CsSbTeO6", "space_group": "P312", "property": "relaxed structure and formation energy", "method": {"name": "r²SCAN", "program": "our DFT code", "known_error": "On oxides and halides in our tests, it missed measured formation enthalpies by 0.07 eV per atom and volumes by 1% on average. Its competing phases and elements may have used any of our builds. Put on one zero, their energies agreed within 0.13 meV per atom in nine of ten, but about one magnetic run in fifty ended in another state."}, "notes": ["A learned potential took the relaxation's first steps, and DFT finished it. No distortion of lower symmetry was looked for, except any that an order of spins or orbitals brings, so the crystal may be unstable against one.", "The values with spin–orbit coupling rest on a further run, with no atom moved. All the others leave it out. In our tests on six compounds, our DFT code and VASP differed by 0.01 eV per atom on average in the coupling's effect on the formation energy.", "The hull is built from a list of measured and predicted phases of these elements, in the same method. Most of those were relaxed by a learned potential and then loosely by DFT, which in a few left the potential's cell as it was.", "The formation energy is relative to bcc Cs, rhombohedral Sb, trigonal Te and O₂ molecules.", "The gap in r²SCAN is typically 20 to 30% too narrow, by our tests."], "structure": {"cell": {"a": 5.261, "c": 6.838}, "sites": [["Cs", "1a", 0, 0, 0], ["Sb", "1d", "1/3", "2/3", 0.5], ["Te", "1f", "2/3", "1/3", 0.5], ["O", "6l", 0.3903, 0.0083, 0.6617]], "relaxed_in": "r²SCAN", "before_relaxation": {"source": "a calculated one from the Alexandria database", "space_group": "P312", "cell": {"a": 5.335, "c": 6.886}, "sites": [["Cs", "1a", 0, 0, 0], ["Sb", "1d", "1/3", "2/3", 0.5], ["Te", "1f", "2/3", "1/3", 0.5], ["O", "6l", 0.3921, 0.0081, 0.6638]]}}, "values": {"formation_energy_eV_per_atom": -1.494, "energy_above_hull_meV_per_atom": 34, "cohesive_energy_eV_per_atom": 4.0, "band_gap_eV": 3.46, "gap_is_direct": false, "least_direct_gap_eV": 3.67, "density_g_per_cm3": 4.84, "volume_Å3_per_atom": 18.22, "magnetic_order": "none", "formation_energy_with_spin_orbit_eV_per_atom": -1.482, "band_gap_with_spin_orbit_eV": 3.47, "least_direct_gap_with_spin_orbit_eV": 3.66, "dimensions_of_bonding": 3, "is_polar": false, "nearest_neighbours_Å": {"Te–O": 1.94, "Sb–O": 2.0, "Cs–O": 3.08}, "neighbours": {"Cs": "6 O at 3.08 Å [6 more O at 3.97 Å]", "Sb": "6 O at 2.00 Å [SbO₆ octahedron, angles 78 to 99°]", "Te": "6 O at 1.94 Å [TeO₆ octahedron, angles 81 to 99°]", "O": "1 Te at 1.94 Å, 1 Sb at 2.00 Å (Te–O–Sb 101°) and 1 Cs at 3.08 Å"}, "lowest_mixture_of_other_formulas": [{"formula": "CsTe2O6", "space_group": "R-3m", "share_of_atoms": 0.5, "formation_energy_eV_per_atom": -1.29, "structure_is_from": "the Materials Project"}, {"formula": "Cs2Sb4O11", "space_group": "C2/m", "share_of_atoms": 0.472, "formation_energy_eV_per_atom": -1.69}, {"formula": "O2", "space_group": "C2/m", "share_of_atoms": 0.028, "formation_energy_eV_per_atom": -0.028, "structure_is_from": "the Materials Project"}], "energy_above_that_mixture_meV_per_atom": -50}, "notes_on_the_results": {"notes": ["Through its 6 O, Sb shares edges with 3 Te. Through its 6 O, Te shares edges with 3 Sb. That count leaves out Cs.", "The crystal lies 34 meV per atom above another structure of this formula, one from the Materials Project in space group Imma. That structure has a formation energy of −1.528 eV per atom and 14.9 Å³ per atom, and is listed with 18 atoms in its primitive cell. On its own mesh of k-points, that structure's gap is 1.6 eV in r²SCAN.", "The relaxed crystal is itself among the listed phases, one from Alexandria.", "No moments survive from a start with parallel spins.", "The band gap is indirect, from a point near k = (0.34, 0.31, 0.34) to Γ. The least direct gap lies at Γ. Here k is in the reciprocal axes of the conventional cell."]}, "run_times": {"relaxation_and_ground_state": ["The learned potential PET-MAD, first guess at the structure, which DFT may not use (9 atoms): 15 s on 4 vCPUs (Intel Xeon).", "Our DFT code, r²SCAN single point, 3 runs (9 atoms): from 4 s (48 k-points) to 12 s (294 k-points) on 4 vCPUs, summing to 25 s.", "Our DFT code, r²SCAN relaxation (9 atoms, 81 k-points, 5 steps): 20 s on 4 vCPUs (Intel Xeon).", "Our DFT code, r²SCAN single point with band energies, 3 runs (9 atoms, 81 k-points): from 9 s (bands at 15 k-points) to 12 s (bands at 21 k-points) on 4 vCPUs, summing to 33 s.", "Our DFT code, r²SCAN+SOC single point with band energies (9 atoms, 48 k-points, bands at 11 k-points): 21 s on 4 vCPUs (Intel Xeon).", "Together these used 7.6 vCPU-minutes."]}}